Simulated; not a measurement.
{"material": "amorphous Ge₂₁Te₇₉", "family": "selector and phase-change alloys", "design": {"base": "Te", "second": "Ge", "second_percent": 21, "third": null, "third_percent": 0, "fourth": null, "fourth_percent": 0}, "nominal_atomic_percent": {"Ge": 21.0, "Te": 79.0}, "method": "One cell of this glass, which learned potentials quenched from the melt and DFT then relaxed. One cell's values scatter about the glass's. The melts were cooled under a load, which was chosen to bring six trial glasses near their measured densities. So fast a quench leaves more disorder than a real glass has, and the composition may really crystallise or unmix. VASP then calculated the cells in r²SCAN+rVV10 at one k-point, without spin. A cell counts as relaxed if no force is over 0.15 eV/Å. A learned potential proposes how the ions follow a strain or a field, and directions in which it slides are pinned. That can leave one cell's modulus a fifth too high. The moduli are Voigt's averages, an upper bound. Neighbours are counted within 0.4 Å of the sum of their covalent radii but not across four-membered rings, and their means are over the atoms. The mean bond length averages each kind of bond's median. The formation energy is from the elements' crystals and molecules, whose runs had their own cutoff and k-meshes, with no correction. The electrons' responses are plain r²SCAN's. The spectrum is of independent electrons on a finer mesh, with the empty bands raised by HSE06's shift. Tauc's line is fitted where α is 100,000 to 400,000 per cm. The index is at 1550 nm, from that spectrum alone. The index leaves out the defects' absorption, below the Tauc gap or under 0.25 eV in r²SCAN. A nearly gapless cell's index can be a fifth from the others'.", "check_against_measurements": {"summary": "Against measurements on chalcogenide films and glasses, this method's mean error, and its root-mean-square error in a change, were: density 3% low and 4% (32 cases, and 1 with no value); Young's modulus 14% low and 20% (32 cases); index 7% high and 11% (18 cases); dielectric constant κ 4% high and 24% (8 cases, and 2 with no value); Tauc gap 22% low and 29% (27 cases). Over amorphous materials of all sorts, they were 1% high and 2% for 50 bond lengths, and 1% high and 13% for 53 coordination numbers. Between like materials the Tauc gap did no better than predicting no change. There were too few cases to judge dielectric constant κ. No formation energy or thermal conductivity was compared.", "properties": {"density": {"bar": "met", "least_change_taken_as_resolved": "10%"}, "Young's modulus": {"bar": "missed, with an error in a change of 20%, against a bar of 13% and 44% for predicting no change", "least_change_taken_as_resolved": "22%"}, "refractive index": {"bar": "missed, with an error in a change of 11%, against a bar of 3.5% and 22% for predicting no change", "least_change_taken_as_resolved": "13%"}, "mean bond length": {"bar": "missed, with an error in a change of 2.7% among films, against a bar of 2% and 22% for predicting no change", "least_change_taken_as_resolved": "4%"}, "mean coordination number": {"bar": "missed, with an error in a change of 13% (15% among films), against a bar of 10% and 69% for predicting no change", "least_change_taken_as_resolved": "17%"}}, "failed": {"Tauc gap, between like materials": "an error in a change of 29%, against a bar of 9% and 24% for predicting no change"}}, "atoms_in_the_cell": {"Ge": 21, "Te": 79}, "density_g_per_cm3": 5.541, "youngs_modulus_gpa": 20.807, "mean_coordination": 2.62, "mean_bond_length_angstrom": 2.749, "formation_energy_ev_per_atom": 0.088, "refractive_index": 4.59, "tauc_gap_ev": 0.577, "bulk_modulus_gpa": 16.359, "shear_modulus_gpa": 8.077, "hse06_gap_between_levels_at_gamma_ev": 0.464, "failures": ["It gave no response to a field. Its gap in r²SCAN is under 0.25 eV, which is too narrow for a finite field."], "structure_from_the_learned_potential": {"cubic_cell_side_angstrom": 15.089, "positions_angstrom": {"Ge": [[4.727, 13.192, 12.578], [14.649, 10.783, 7.421], [13.604, 7.337, 5.001], [9.886, 8.728, 3.22], [0.337, 11.737, 3.241], [1.992, 1.258, 13.525], [9.752, 14.951, 1.82], [4.266, 4.849, 3.074], [8.552, 3.713, 11.658], [3.586, 11.623, 1.908], [2.972, 8.229, 0.641], [4.252, 10.415, 14.543], [13.374, 11.263, 14.884], [12.029, 14.67, 13.763], [12.215, 10.961, 4.57], [8.237, 2.64, 8.521], [11.955, 1.122, 5.025], [8.887, 7.406, 11.31], [1.032, 5.524, 10.395], [5.111, 4.963, 6.815], [2.276, 9.425, 10.614]], "Te": [[7.33, 0.292, 0.81], [0.416, 1.453, 6.872], [7.341, 5.812, 12.639], [9.558, 11.064, 4.345], [9.871, 12.419, 1.169], [0.648, 10.625, 0.929], [4.989, 6.38, 0.927], [14.321, 13.475, 13.554], [3.048, 3.354, 6.382], [10.014, 2.792, 13.608], [6.642, 13.806, 8.328], [2.469, 14.128, 7.496], [6.687, 2.23, 10.55], [2.349, 13.256, 3.732], [6.114, 12.732, 5.337], [14.541, 4.215, 6.496], [8.787, 8.755, 0.864], [2.726, 7.529, 12.547], [9.973, 13.111, 13.556], [9.045, 3.093, 2.854], [11.853, 5.546, 0.799], [11.949, 8.232, 6.955], [4.118, 4.096, 12.484], [14.065, 8.551, 8.736], [13.946, 2.857, 12.711], [5.568, 8.651, 12.932], [14.328, 10.172, 12.518], [4.741, 1.123, 6.95], [3.278, 9.264, 3.158], [13.127, 13.216, 9.755], [11.788, 1.785, 7.508], [2.614, 11.64, 12.725], [6.39, 12.14, 14.33], [11.421, 6.75, 11.63], [10.107, 4.137, 9.598], [12.516, 8.764, 2.912], [11.923, 1.025, 0.878], [10.36, 13.025, 10.172], [4.884, 9.548, 9.939], [9.372, 0.329, 7.958], [9.073, 6.751, 4.738], [11.66, 7.72, 14.222], [14.952, 7.53, 13.005], [1.114, 12.073, 9.038], [4.538, 0.703, 13.04], [1.644, 5.694, 3.366], [5.777, 0.411, 4.463], [11.916, 3.383, 3.554], [9.714, 14.98, 4.457], [5.159, 6.646, 4.882], [11.524, 5.483, 5.52], [11.835, 1.276, 11.743], [2.718, 1.645, 2.253], [8.55, 7.29, 8.714], [6.506, 9.772, 6.199], [1.887, 7.245, 8.465], [3.34, 14.997, 10.06], [1.108, 15.084, 0.55], [6.2, 9.012, 2.055], [4.06, 10.384, 7.369], [14.012, 4.375, 9.21], [9.036, 4.726, 0.604], [8.483, 9.771, 12.272], [12.477, 12.128, 7.153], [1.915, 3.838, 14.112], [13.095, 12.86, 2.841], [4.619, 6.299, 9.163], [10.787, 10.292, 10.613], [3.094, 3.781, 9.854], [14.347, 0.041, 4.653], [6.695, 12.731, 10.869], [8.445, 10.037, 8.295], [0.691, 6.746, 0.893], [0.842, 1.205, 11.172], [6.218, 12.021, 2.585], [6.486, 2.882, 1.275], [7.47, 3.902, 6.387], [0.537, 3.159, 2.99], [0.481, 9.849, 5.171]]}}, "structure_relaxed_by_dft": {"cubic_cell_side_angstrom": 15.151, "positions_angstrom": {"Ge": [[4.931, 13.154, 12.709], [14.763, 10.882, 7.469], [13.777, 7.475, 5.006], [9.95, 8.79, 3.344], [0.32, 11.798, 3.14], [2.119, 1.296, 13.673], [9.793, 15.108, 1.748], [4.224, 4.774, 2.963], [8.582, 3.729, 11.707], [3.646, 11.543, 2.043], [2.849, 8.234, 0.58], [4.373, 10.404, 14.778], [13.552, 11.459, 14.692], [12.172, 14.841, 13.728], [12.326, 11.079, 4.593], [8.31, 2.622, 8.539], [11.914, 1.147, 4.983], [8.944, 7.396, 11.263], [0.899, 5.668, 10.401], [5.09, 4.808, 6.765], [2.329, 9.812, 11.031]], "Te": [[7.419, 0.226, 0.632], [0.326, 1.474, 6.746], [7.335, 5.843, 12.595], [9.654, 11.136, 4.458], [9.92, 12.549, 1.188], [0.681, 10.734, 0.803], [4.903, 6.44, 0.885], [14.488, 13.699, 13.341], [3.081, 3.157, 6.276], [10.091, 2.904, 13.678], [6.793, 13.709, 8.413], [2.573, 14.182, 7.631], [6.745, 2.229, 10.575], [2.373, 13.296, 3.635], [5.698, 12.421, 5.512], [14.679, 4.227, 6.433], [8.781, 8.85, 1.013], [2.684, 7.656, 12.784], [10.275, 13.054, 13.596], [8.94, 3.143, 2.756], [11.752, 5.742, 0.791], [12.141, 8.207, 7.046], [4.154, 4.16, 12.562], [14.293, 8.589, 8.764], [14.095, 3.034, 12.702], [5.558, 8.665, 13.027], [14.363, 10.204, 12.402], [4.816, 1.02, 6.98], [3.213, 9.179, 3.179], [13.268, 13.188, 9.873], [11.875, 1.685, 7.507], [2.688, 11.761, 13.047], [6.464, 12.077, 14.548], [11.463, 6.682, 11.617], [10.17, 4.13, 9.648], [12.569, 8.871, 2.938], [12.085, 0.977, 0.868], [10.44, 13.114, 10.235], [5.005, 9.899, 10.346], [9.43, 0.303, 7.927], [9.193, 6.722, 4.803], [11.535, 7.805, 14.156], [14.939, 7.608, 13.203], [1.077, 12.213, 9.193], [4.641, 0.561, 13.317], [1.639, 5.708, 3.365], [5.654, 0.097, 4.486], [11.869, 3.411, 3.471], [9.621, 0.005, 4.399], [5.063, 6.541, 4.86], [11.63, 5.458, 5.51], [11.964, 1.472, 11.752], [2.458, 1.609, 2.371], [8.608, 7.269, 8.667], [6.275, 9.536, 6.379], [2.01, 7.168, 8.381], [3.454, 14.959, 10.196], [0.904, 0.07, 0.483], [6.162, 8.997, 2.155], [4.07, 10.557, 7.708], [14.085, 4.314, 9.142], [8.965, 4.826, 0.542], [8.583, 9.763, 12.275], [12.601, 12.264, 7.206], [2.011, 3.878, 14.234], [13.134, 12.899, 2.716], [4.588, 6.035, 9.089], [10.742, 10.359, 10.509], [2.872, 3.703, 10.09], [14.295, 0.03, 4.57], [7.053, 13.219, 11.061], [8.438, 10.001, 8.234], [0.565, 6.807, 0.892], [1.036, 1.392, 11.199], [6.236, 11.979, 2.757], [6.464, 2.811, 1.151], [7.489, 3.853, 6.384], [0.327, 3.315, 2.766], [0.501, 9.937, 5.171]]}}, "run_times": ["melt and quench on a learned NEP in LAMMPS, and an anneal on PET-MAD-S 1.6, 6 runs (100 atoms): 791 to 817 s each on 4 vCPUs (AMD EPYC).", "r²SCAN+rVV10 relaxation in VASP, 6 runs (100 atoms): 688 to 1,364 s each on 16 vCPUs (AMD EPYC, Intel Xeon).", "a step, with no result, 4 runs: 82 to 168 s each on 16 vCPUs (AMD EPYC, Intel Xeon).", "r²SCAN+rVV10 elastic constants in VASP, 6 runs (100 atoms): 757 to 1,623 s each on 16 vCPUs (AMD EPYC, Intel Xeon).", "HSE06 levels in VASP, 4 runs (100 atoms): 174 to 304 s each on 16 vCPUs (AMD EPYC, Intel Xeon).", "r²SCAN optical spectrum in VASP, 4 runs (100 atoms): 537 to 743 s each on 16 vCPUs (AMD EPYC, Intel Xeon)."]}